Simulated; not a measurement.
{"formula": "Rb2PbZn2S4", "space_group": "C2/m", "property": "band gap", "method": {"name": "HSE06, without phonons or spin–orbit coupling, but for the values that name the coupling", "program": "dft", "known_error": "In our tests on 56 compounds of Tl, Pb or Bi, HSE06 without spin–orbit coupling missed the measured gap by 0.5 eV on average, and was usually too wide."}, "notes": ["HSE06's band edges were sought on its k-mesh, at points where the ground state's bands lie at or near their edges, and where its own levels pointed to a narrower gap. So a place that symmetry doesn't fix is usually taken from those bands, and is only rough.", "The change that spin–orbit coupling makes to the gap is from HSE06 made self-consistent with it.", "In our tests on 16 gaps under 4 eV, HSE06 with the coupling was 0.2 eV narrower than measured on average, and it can be 1 eV narrower in an ionic crystal.", "Coordinates of k are in the reciprocal axes of the conventional cell."], "values": {"band_gap_eV": 2.29, "gap_type": "indirect", "valence_top_at": "near k = (1, 0.17, −0.5)", "conduction_bottom_at": "zone-boundary point k = (0, 0, 0.5)", "least_direct_gap_eV": 2.53, "least_direct_gap_at": "near k = (0, 0.1, 0.5)", "band_gap_with_spin_orbit_eV": 2.07, "least_direct_gap_with_spin_orbit_eV": 2.32}, "structure": {"cell": {"a": 15.7, "b": 4.018, "c": 7.823, "beta": 110.72}, "sites": [["Rb", "4i", 0.127, 0, 0.5342], ["Pb", "2a", 0, 0, 0], ["Zn", "4i", 0.3272, 0, 0.0263], ["S", "4i", 0.2087, 0, 0.1603], ["S", "4i", 0.4687, 0, 0.243]], "relaxed_in": "r²SCAN+rVV10", "starting_structure": "a calculated one from the Alexandria database"}, "ground_state": {"method": "r²SCAN+rVV10", "program": "dft", "energy_above_hull_meV_per_atom": 25, "band_gap_eV": 1.84, "band_gap_with_spin_orbit_eV": 1.64, "magnetic_order": "none"}, "run_times": {"this_property": ["HSE06 single point with band energies, 2 runs (9 atoms, bands at 3 k-points): 12 s (16 k-points) and 18 s (48 k-points) on 16 vCPUs (Intel Xeon).", "HSE06+SOC single point with band energies (9 atoms, 16 k-points, bands at 3 k-points): 48 s on 16 vCPUs (Intel Xeon).", "Together these used 21 vCPU-minutes."]}}